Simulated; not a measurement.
{"formula": "BP", "space_group": "F-43m", "property": "phonon-limited carrier mobility", "of": {"carriers": "holes"}, "method": {"name": "Iterated Boltzmann equation with all phonons and electron–phonon matrix elements in PBEsol at the structure given, dipoles and quadrupoles included, on bands that our own script fitted to HSE06's, with spin–orbit coupling in the bands but not in the permittivities", "program": "ABINIT 10.8.3, and our DFT code for HSE06's bands", "known_error": "It leaves out defects, dopants and two-phonon scattering, and in our tests on ten mobilities it gave 0.7 to 3.2 times the measured value, and typically 1.7 times."}, "notes": ["The remaining notes are on the crystal's structure and ground state.", "The gap in r²SCAN is typically 20 to 30% too narrow, by our tests."], "values": {"drift_mobility_300K_cm2_per_V_s": 1100, "weighted_mobility_300K_cm2_per_V_s": 940, "diffusion_coefficient_300K_cm2_per_s": 28, "momentum_relaxation_time_300K_fs": 270, "acoustic_branches_share_of_resistance_to_nearest_5_percent": 55, "conductivity_mass_300K_in_electron_masses": 0.44, "density_of_states_mass_of_all_valleys_300K_in_electron_masses": 0.92, "effective_density_of_states_300K_1e19_per_cm3": 2.2, "modelled_seebeck_coefficient_at_1e18_per_cm3_300K_microvolt_per_K": 440, "modelled_highest_power_factor_300K_microwatt_per_cm_K2": 120, "electronic_permittivity": 8.3, "static_permittivity": 8.4}, "structure": {"cell": {"a": 4.537}, "sites": [["B", "4a", 0, 0, 0], ["P", "4c", 0.25, 0.25, 0.25]], "relaxed_in": "r²SCAN", "starting_structure": "a measured one from the Crystallography Open Database"}, "ground_state": {"method": "r²SCAN", "program": "our DFT code", "energy_above_hull_meV_per_atom": 0, "magnetic_order": "none"}, "notes_on_the_results": {"notes": ["The holes lie in one valley at Γ. The band nearest the gap holds 84% of the holes, and the next bands hold the rest.", "The permittivities are PBEsol's, with its gap widened by 0.83 eV, as much as HSE06 widens it between PBEsol's edges. The atoms' motion adds next to nothing to the permittivity, so the optical phonons set up almost no electric field.", "The Seebeck coefficient and the power factor are from a model with these carriers alone, in which the conductivity is a power of the energy, fitted to the Boltzmann equation's solution. The power factor is the highest within the doping that the model covers, at about 3 × 10¹⁹ per cm³. The model leaves out scattering by dopants, screening by their carriers, and phonon drag. In our tests on 19 samples of seven crystals, within the doping that it covers, it gave 0.3 to 1.4 times the measured Seebeck coefficients, and typically 0.8 times. It gave 1.2 to 6 times four measured power factors. With a third as many wavevectors the power factor is 22% higher. On that mesh the mobility changes the other way, so the difference comes from the model's fitted exponent or the density-of-states mass.", "With PBEsol's own bands (conductivity mass 0.43 mₑ) and electronic permittivity (9.3), the mobility would be about the same. With a third as many wavevectors for the carriers, the mobility is 10% lower, so a finer mesh would probably raise it further."]}, "run_times": {"this_property": ["ABINIT, PBEsol search for band valleys with its ground state (2 atoms, bands with spin–orbit coupling): 50 s on 32 vCPUs (AMD EPYC).", "ABINIT, PBEsol DFPT electron–phonon coupling with its ground state and iterative Boltzmann mobilities (2 atoms, 5×5×5 q-mesh, k-meshes up to 66×66×66 near the band edge, bands with spin–orbit coupling): 14 min on 32 vCPUs (AMD EPYC)."]}}